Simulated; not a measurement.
{"formula": "SrHfF6", "space_group": "Cmme", "property": "relaxed structure and formation energy", "method": {"name": "r²SCAN", "program": "dft", "known_error": "On oxides and halides in our tests, it missed measured formation enthalpies by 0.07 eV per atom and volumes by 1% on average. Its competing phases and elements may have used any of our builds. Put on one zero, their energies agreed within 0.13 meV per atom in nine of ten, but about one magnetic run in fifty ended in another state."}, "notes": ["A learned potential took the relaxation's first steps, and DFT finished it. No distortion of lower symmetry was looked for, except any that an order of spins or orbitals brings, so the crystal may be unstable against one.", "The values with spin–orbit coupling rest on a further run, with no atom moved. All the others leave it out.", "The hull is built from a list of measured and predicted phases of these elements, in the same method. Most of those were relaxed by a learned potential and then loosely by DFT, which in a few left the potential's cell as it was.", "In our tests the cohesive energies of 22 transition metals missed by 0.4 eV per atom on average, and a compound carries its elements' errors in proportion.", "A label such as F1 counts that element's sites, in the structure's order.", "The formation energy is relative to fcc Sr (ferromagnetic in r²SCAN, unlike the real metal; the moments lower that metal by about 8 meV per Sr atom), hcp Hf and F₂ molecules.", "The gap of a halide in r²SCAN is typically 25 to 35% too narrow, by our tests."], "structure": {"cell": {"a": 7.502, "b": 10.926, "c": 5.321}, "sites": [["Sr", "4g", 0, 0.25, 0.4527], ["Hf", "4a", 0.25, 0, 0], ["F", "8m", 0, 0.0756, 0.1535], ["F", "16o", 0.189, 0.1279, 0.7395]], "relaxed_in": "r²SCAN", "before_relaxation": {"source": "a calculated one from the Open Quantum Materials Database", "space_group": "Cmme", "cell": {"a": 7.366, "b": 10.761, "c": 5.18}, "sites": [["Sr", "4g", 0, 0.25, 0.446], ["Hf", "4a", 0.25, 0, 0], ["F", "8m", 0, 0.0739, 0.1605], ["F", "16o", 0.1883, 0.1304, 0.7374]]}}, "values": {"formation_energy_eV_per_atom": -4.184, "energy_above_hull_meV_per_atom": 0, "cohesive_energy_eV_per_atom": 5.86, "band_gap_eV": 8.04, "gap_is_direct": true, "least_direct_gap_eV": 8.04, "density_g_per_cm3": 5.79, "volume_Å3_per_atom": 13.63, "magnetic_order": "none", "formation_energy_with_spin_orbit_eV_per_atom": -4.181, "band_gap_with_spin_orbit_eV": 8.0, "least_direct_gap_with_spin_orbit_eV": 8.0, "dimensions_of_bonding": 3, "is_polar": false, "nearest_neighbours_Å": {"Hf–F": 2.02, "Sr–F": 2.47}, "neighbours": {"Sr": "10 F (4 at 2.47, 2 at 2.48 and 4 at 2.88 Å)", "Hf": "8 F (4 at 2.02 and 4 at 2.21 Å) [distorted HfF₈ triangular dodecahedron]", "F1": "2 Hf at 2.21 Å (116° apart) and 1 Sr at 2.48 Å", "F2": "1 Hf at 2.02 Å and 2 Sr at 2.47 and 2.88 Å"}, "shortest_distances_of_other_pairs_Å": {"Hf–Hf": 3.75, "Sr–Sr": 3.78}, "lowest_mixture_of_other_formulas": [{"formula": "Sr5Hf3F22", "space_group": "P2_12_12", "share_of_atoms": 0.75, "formation_energy_eV_per_atom": -4.206, "structure_is_by_analogy": true}, {"formula": "HfF4", "space_group": "P4_2/m", "share_of_atoms": 0.25, "formation_energy_eV_per_atom": -4.076, "structure_is_by_analogy": true}], "energy_above_that_mixture_meV_per_atom": -10}, "measured": ["Measured on SrHfF6 (P21/c): volume 15.94 Å³/atom (293 K, diffraction)."], "notes_on_the_results": {"notes": ["Through its 10 F, Sr shares faces with 2 Sr, edges with 4 Hf, and corners with 4 Hf. Through its 8 F, Hf shares edges with 4 Sr and 2 Hf, and corners with 4 Sr.", "The HfF₄ in the mixture lies 6 meV per atom below a measured form, which is in space group C2/c (COD 1539700).", "Another structure of this formula, a measured one (COD 2021000) in space group P2_1/c, lies 15 meV per atom above the crystal.", "The relaxed crystal is itself among the listed phases, one from OQMD.", "No moments survive from a start with parallel spins.", "The band gap is direct, at the zone-boundary point k = (0, 1, 0). Here k is in the reciprocal axes of the conventional cell."]}, "run_times": {"relaxation_and_ground_state": ["The learned potential PET-MAD, first guess at the structure, which DFT may not use (16 atoms): 13 s on 4 vCPUs (Intel Xeon).", "r²SCAN single point, 3 runs (16 atoms): from 10 s (54 k-points, spin-polarised) to 20 s (192 k-points) on 4 vCPUs (AMD EPYC), summing to 40 s.", "r²SCAN relaxation (16 atoms, 54 k-points, 5 steps): 11 s on 4 vCPUs (AMD EPYC).", "r²SCAN single point with band energies (16 atoms, 54 k-points, bands at 70 k-points): 8 s on 16 vCPUs (AMD EPYC).", "r²SCAN single point with band energies (16 atoms, 54 k-points, bands at 4 k-points): 6 s on 4 vCPUs (AMD EPYC).", "r²SCAN+SOC single point with band energies (16 atoms, 36 k-points, bands at 10 k-points): 12 s on 16 vCPUs (AMD EPYC).", "Together these used 10 vCPU-minutes."]}}